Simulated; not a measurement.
{"formula": "YAg2Zn3", "space_group": "P6/mmm", "property": "electric field gradients and quadrupole couplings", "method": {"name": "r²SCAN", "program": "dft", "known_error": "In our tests on 74 crystals, 83 quadrupole couplings of various elements lay typically 10% from the measured ones, and within 25% four times in five, though small ones can be far off."}, "notes": ["The gradients are for atoms at rest. Vzz is the tensor's principal value of largest size. A coupling is the size of eQVzz/h, for the isotope's tabulated quadrupole moment Q (Stone, IAEA, INDC(NDS)-0833, 2021)."], "caution": "Some of these results are doubtful; see the notes after them.", "structure": {"cell": {"a": 5.294, "c": 4.429}, "sites": [["Y", "1a", 0, 0, 0], ["Ag", "2c", "1/3", "2/3", 0], ["Zn", "3g", 0.5, 0, 0.5]], "relaxed_in": "r²SCAN", "starting_structure": "a calculated one from the Alexandria database"}, "values": {"sites": {"Y": {"Vzz_1e21_V_per_m2": 4.68, "asymmetry": 0.0}, "Ag": {"Vzz_1e21_V_per_m2": -5.29, "asymmetry": 0.0}, "Zn": {"Vzz_1e21_V_per_m2": -3.14, "asymmetry": 0.68, "Vzz_axis": "along c", "isotope": "67Zn", "quadrupole_coupling_size_MHz": 9.27, "highest_NQR_line_MHz": 2.59}}}, "ground_state": {"method": "r²SCAN", "program": "dft", "energy_above_hull_meV_per_atom": 14, "magnetic_order": "none"}, "notes_on_the_results": {"notes": ["At Y and Ag, a coarser mesh of k-points may change the gradient by up to a quarter, or by 0.04 × 10²¹ V/m² where it is small."]}, "run_times": {"this_property": ["r²SCAN single point with electric field gradients (6 atoms, 4,864 k-points): 13 s on 16 vCPUs (AMD EPYC).", "r²SCAN single point with electric field gradients (6 atoms, 2,016 k-points): 15 s on 4 vCPUs (AMD EPYC).", "Together these used 4.5 vCPU-minutes."]}}